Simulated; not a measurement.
{"formula": "MnH2Cl2", "space_group": "C2/m", "property": "orbital make-up of the electronic states", "method": {"name": "r²SCAN+U+rVV10 (U = 1.7 eV on Mn), with Löwdin's projections of the states", "program": "our DFT code", "known_error": "In our tests on eleven compounds of Cr to Ni, VASP's U, which acts on other orbitals than our DFT code's, gave the d states 1 to 9 points more of the valence edge, in one made the lowest empty state another band's, and moved the d states' centre up by up to 0.4 eV and the anion's p down by up to 0.6 in the five where those were compared, while another choice of orbitals often changes a share by 10 to 60% of itself."}, "notes": ["Our DFT code projects the states on free atoms' orbitals, made orthogonal by Löwdin's method, and our own script averages over energy, so counts and shares are approximate.", "A shell's centre is the mean energy of the middle 80% of its filled states, over all its element's atoms, and its marks are the means around their 10% and 90% points. Its count includes its share of the bonds, so a formally empty shell has one too.", "Energies are from the valence-band top, and states are counted down to −12 eV, or −17 for Cl 3p. A shell may have gaps between its marks, so its centre is a mean and needn't be a level. Weight in a distant band can pull a mark far out, and the centre too.", "The U lowers the filled states of the shell that it acts on and raises the empty ones, so these figures depend on its size.", "The shares of the highest filled and the lowest empty state are means over any states that are degenerate with them. Those within 0.3 eV can differ, since a flatter band nearby can outweigh that state.", "The rest of the states lies in shells that aren't named, such as most elements' outer s, or in no orbital, as between the atoms. Most metals' empty p shells aren't projected on, so their neighbours' counts and shares take in part of that weight.", "The remaining notes are on the crystal's structure and ground state.", "In our tests on five chlorides and bromides, the gap in r²SCAN with a U was up to 1.5 eV too narrow.", "r²SCAN+U+rVV10 can choose the wrong magnetic order, or give one to a crystal that really has none."], "caution": "The crystal's structure or ground state is in some doubt; see the notes after the results.", "values": {"filled_shells": {"Mn 3d": {"electrons_per_atom": 5.2, "centre_eV": -2.81, "lower_mark_eV": -4.3, "upper_mark_eV": -0.7}, "H 1s": {"electrons_per_atom": 1.0, "centre_eV": -3.67, "lower_mark_eV": -4.2, "upper_mark_eV": -3.1}, "Cl 3p": {"electrons_per_atom": 5.6, "centre_eV": -2.6, "lower_mark_eV": -4.2, "upper_mark_eV": -0.8}}, "shares_within_0.3_eV_of_the_valence_band_top_percent": {"Cl 3p": 65, "Mn 3d": 34, "the rest": 1}, "shares_within_0.3_eV_of_the_conduction_band_bottom_percent": {"Mn 3d": 88, "Cl 3p": 2, "the rest": 10}, "shares_of_the_highest_filled_state_percent": {"Cl 3p": 67, "Mn 3d": 33}, "shares_of_the_lowest_empty_state_percent": {"Mn 3d": 85, "Cl 3p": 2, "H 1s": 1, "the rest": 12}, "other_spins_edge_below_the_valence_band_top_eV": 1.34, "other_spins_edge_above_the_conduction_band_bottom_eV": 1.0, "top_and_bottom_have_opposite_spins": true}, "structure": {"cell": {"a": 6.384, "b": 3.688, "c": 8.172, "beta": 90.67}, "sites": [["Mn", "2a", 0, 0, 0], ["H", "4i", 0.0561, 0, 0.513], ["Cl", "4i", 0.3309, 0, 0.8294]], "relaxed_in": "r²SCAN+U+rVV10 (U = 1.7 eV on Mn)", "starting_structure": "a calculated one from the Alexandria database"}, "ground_state": {"method": "r²SCAN+U+rVV10", "program": "our DFT code", "energy_above_hull_meV_per_atom": 8, "magnetic_order": "ferromagnetic", "kind_of_order_is_decided_in_this_method": false}, "notes_on_the_results": {"notes": ["The remaining notes are on the crystal's structure and ground state.", "The magnetic order is undecided, since the lowest states are too close to rank with confidence."]}, "run_times": {"this_property": ["Our DFT code, r²SCAN+U+rVV10 single point with density of states (5 atoms, 192 k-points, 2,023-point k-mesh for the density of states, spin-polarised): 10 s on 16 vCPUs (AMD EPYC)."]}}